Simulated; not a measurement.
{"material": "amorphous Al₇₁Si₂₉ oxide", "family": "silicate glasses and oxynitrides", "design": {"base": "Al", "second": "Si", "second_percent": 29, "third": null, "third_percent": 0, "fourth": null, "fourth_percent": 0, "nitrogen": 0}, "nominal_atomic_percent": {"Al": 26.84, "O": 62.19, "Si": 10.96}, "method": "One cell of this glass, which learned potentials quenched from the melt and DFT then relaxed. One cell's values scatter about the glass's. Springs kept the hot anions from pairing. So fast a quench leaves more disorder than a real glass has, and the composition may really crystallise or unmix. VASP then calculated the cells in r²SCAN+rVV10 at one k-point, without spin. A cell counts as relaxed if no force is over 0.15 eV/Å. A learned potential proposes how the ions follow a strain or a field, and directions in which it slides are pinned. That can leave one cell's modulus a fifth too high. The moduli are Voigt's averages, an upper bound. Neighbours are counted within 1.32 times the cation's usual distance to its three nearest anions, and their means are over the cations. The mean bond length averages each kind of bond's median. The formation energy is from the elements' crystals and molecules, whose runs had their own cutoff and k-meshes, with no correction. The electrons' responses are plain r²SCAN's. The spectrum is of independent electrons on a finer mesh, with the empty bands raised by HSE06's shift. Tauc's line is fitted where α is 30,000 to 200,000 per cm, and no gap is given where it ends well below the cells' lowest transitions. The index is at 633 nm, from ε∞ in a finite field, with that spectrum's dispersion.", "check_against_measurements": {"summary": "Against measurements on dense films and bulk glasses of oxides and oxynitrides, this method's mean error, and its root-mean-square error in a change, were: density 1% low and 5% (45 cases); Young's modulus 18% low and 21% (29 cases); index 1% high and 3% (34 cases); dielectric constant κ 3% low and 37% (76 cases); Tauc gap 13% low and 23% (31 cases, and 1 with no value). Over amorphous materials of all sorts, they were 1% high and 2% for 50 bond lengths, and 1% high and 13% for 53 coordination numbers. No formation energy or thermal conductivity was compared.", "properties": {"density": {"bar": "met", "least_change_taken_as_resolved": "12%"}, "Young's modulus": {"bar": "missed, with an error in a change of 21% (23% among films), against a bar of 11% and 64% for predicting no change", "least_change_taken_as_resolved": "26%"}, "refractive index": {"bar": "missed, with an error in a change of 4.1% among films, against a bar of 3.5% and 19% for predicting no change", "least_change_taken_as_resolved": "7%"}, "dielectric constant κ": {"bar": "missed, with an error in a change of 37% (45% among films), against a bar of 15% and 90% for predicting no change", "least_change_taken_as_resolved": "45%"}, "Tauc gap": {"bar": "missed, with an error in a change of 23%, against a bar of 9% and 39% for predicting no change", "least_change_taken_as_resolved": "26%"}, "mean bond length": {"bar": "missed, with an error in a change of 2.7% among films, against a bar of 2% and 22% for predicting no change", "least_change_taken_as_resolved": "4%"}, "mean coordination number": {"bar": "missed, with an error in a change of 13% (15% among films), against a bar of 10% and 69% for predicting no change", "least_change_taken_as_resolved": "17%"}}}, "atoms_in_the_cell": {"Al": 26, "O": 61, "Si": 11}, "density_g_per_cm3": 2.942, "youngs_modulus_gpa": 110.53, "mean_coordination": 4.486, "mean_bond_length_angstrom": 1.768, "formation_energy_ev_per_atom": -3.098, "static_dielectric_constant": 7.836, "refractive_index": 1.629, "tauc_gap_ev": 5.816, "bulk_modulus_gpa": 81.725, "shear_modulus_gpa": 43.359, "electronic_dielectric_constant": 2.616, "hse06_gap_between_levels_at_gamma_ev": 5.003, "failures": [], "structure_from_the_learned_potential": {"cubic_cell_side_angstrom": 10.421, "positions_angstrom": {"Al": [[6.523, 8.497, 6.515], [8.13, 2.403, 4.652], [6.597, 9.655, 9.397], [7.632, 8.153, 3.466], [5.785, 7.867, 1.465], [3.573, 8.928, 3.202], [9.17, 5.413, 4.616], [7.064, 2.536, 1.182], [8.044, 5.738, 0.19], [1.874, 6.238, 4.674], [8.47, 6.091, 7.723], [1.631, 2.501, 8.585], [1.989, 3.328, 0.959], [0.948, 10.054, 9.718], [4.209, 9.829, 10.311], [4.727, 2.099, 9.026], [6.182, 0.441, 2.493], [5.485, 3.463, 6.164], [3.992, 1.836, 1.563], [8.929, 8.585, 8.732], [9.743, 1.47, 7.453], [3.13, 1.149, 6.352], [10.264, 7.137, 2.411], [8.705, 9.92, 1.356], [1.338, 7.183, 8.589], [6.268, 5.877, 3.29]], "O": [[8.246, 9.652, 10.086], [0.178, 6.366, 4.017], [7.716, 4.707, 8.837], [6.497, 2.637, 9.996], [0.023, 9.554, 5.116], [7.946, 6.357, 3.826], [0.455, 3.121, 7.336], [0.512, 3.597, 1.919], [2.073, 1.468, 1.296], [3.855, 2.601, 0.004], [4.541, 0.098, 1.487], [8.544, 6.905, 9.356], [0.116, 10.252, 0.944], [1.373, 7.396, 1.746], [8.402, 2.197, 8.2], [8.192, 3.891, 1.1], [1.655, 1.286, 5.472], [0.274, 8.552, 9.103], [6.859, 6.489, 1.246], [9.177, 8.513, 2.528], [2.562, 7.011, 9.804], [6.952, 9.28, 2.103], [5.495, 8.587, 10.293], [7.112, 3.349, 5.594], [3.21, 2.026, 7.874], [5.27, 0.396, 9.22], [0.628, 1.011, 8.643], [5.63, 5.351, 4.854], [5.68, 2.144, 2.178], [3.196, 3.17, 2.475], [5.978, 10.15, 6.317], [6.946, 1.055, 4.195], [1.443, 3.627, 9.802], [5.841, 7.609, 3.345], [4.635, 1.883, 5.521], [1.492, 5.091, 5.921], [2.61, 9.823, 9.858], [9.348, 7.67, 6.995], [7.902, 1.078, 1.704], [7.884, 8.755, 5.194], [9.284, 5.045, 6.343], [3.88, 7.782, 1.736], [5.295, 4.793, 2.368], [9.484, 5.792, 1.522], [2.134, 9.825, 2.873], [7.192, 8.761, 8.071], [9.501, 1.594, 5.506], [2.931, 5.276, 1.239], [3.364, 9.865, 6.431], [4.816, 7.627, 6.352], [4.713, 4.867, 7.031], [2.189, 7.535, 7.086], [9.218, 10.122, 7.308], [5.854, 2.792, 7.784], [6.928, 6.587, 6.783], [3.096, 5.45, 3.806], [0.319, 5.748, 8.24], [4.865, 10.142, 3.879], [0.148, 0.994, 3.229], [2.852, 7.911, 4.64], [8.978, 3.86, 3.633]], "Si": [[3.728, 4.69, 2.58], [5.459, 6.044, 6.279], [5.607, 0.588, 5.066], [0.333, 0.728, 4.804], [7.232, 3.142, 8.64], [9.512, 4.202, 2.037], [3.241, 8.314, 6.209], [1.179, 0.408, 2.09], [0.4, 4.716, 7.002], [2.652, 6.878, 0.951], [9.273, 9.028, 6.107]]}}, "structure_relaxed_by_dft": {"cubic_cell_side_angstrom": 10.388, "positions_angstrom": {"Al": [[6.503, 8.483, 6.489], [8.118, 2.397, 4.63], [6.581, 9.643, 9.36], [7.601, 8.123, 3.451], [5.768, 7.823, 1.447], [3.581, 8.908, 3.172], [9.146, 5.393, 4.599], [7.039, 2.531, 1.182], [8.025, 5.714, 0.181], [1.867, 6.241, 4.692], [8.453, 6.063, 7.696], [1.613, 2.487, 8.569], [2.024, 3.348, 0.93], [0.941, 10.006, 9.686], [4.194, 9.787, 10.28], [4.709, 2.129, 9.019], [6.158, 0.43, 2.494], [5.469, 3.491, 6.125], [3.961, 1.82, 1.582], [8.902, 8.554, 8.695], [9.707, 1.459, 7.435], [3.128, 1.17, 6.337], [10.244, 7.121, 2.404], [8.682, 9.885, 1.353], [1.333, 7.141, 8.541], [6.235, 5.85, 3.316]], "O": [[8.229, 9.621, 10.051], [0.178, 6.366, 4.015], [7.703, 4.686, 8.801], [6.441, 2.662, 9.973], [0.043, 9.519, 5.088], [7.907, 6.336, 3.834], [0.434, 3.084, 7.311], [0.546, 3.601, 1.909], [2.066, 1.469, 1.281], [3.821, 2.634, 0.034], [4.512, 0.078, 1.496], [8.519, 6.885, 9.324], [0.115, 10.209, 0.933], [1.362, 7.366, 1.685], [8.363, 2.15, 8.212], [8.182, 3.87, 1.08], [1.665, 1.296, 5.438], [0.281, 8.506, 9.063], [6.837, 6.453, 1.241], [9.152, 8.489, 2.523], [2.576, 6.941, 9.732], [6.928, 9.244, 2.089], [5.488, 8.562, 10.251], [7.104, 3.337, 5.58], [3.197, 2.029, 7.869], [5.249, 0.417, 9.214], [0.624, 0.996, 8.625], [5.589, 5.303, 4.879], [5.653, 2.125, 2.171], [3.181, 3.143, 2.518], [5.963, 10.14, 6.314], [6.939, 1.056, 4.177], [1.413, 3.639, 9.757], [5.803, 7.582, 3.337], [4.617, 1.902, 5.495], [1.487, 5.04, 5.889], [2.599, 9.763, 9.829], [9.322, 7.63, 6.953], [7.884, 1.077, 1.694], [7.856, 8.742, 5.167], [9.246, 5.01, 6.317], [3.87, 7.739, 1.706], [5.285, 4.759, 2.385], [9.455, 5.78, 1.524], [2.126, 9.791, 2.862], [7.175, 8.746, 8.04], [9.471, 1.583, 5.495], [2.926, 5.226, 1.236], [3.346, 9.852, 6.443], [4.793, 7.622, 6.338], [4.671, 4.862, 7.053], [2.156, 7.493, 7.016], [9.206, 10.08, 7.286], [5.826, 2.79, 7.746], [6.902, 6.576, 6.771], [3.082, 5.475, 3.792], [0.3, 5.72, 8.204], [4.854, 10.124, 3.875], [0.136, 1.0, 3.206], [2.855, 7.91, 4.608], [8.958, 3.84, 3.613]], "Si": [[3.714, 4.661, 2.602], [5.423, 6.036, 6.301], [5.599, 0.609, 5.058], [0.34, 0.732, 4.782], [7.201, 3.128, 8.608], [9.502, 4.183, 2.017], [3.224, 8.309, 6.178], [1.174, 0.407, 2.076], [0.392, 4.678, 6.973], [2.652, 6.833, 0.92], [9.254, 8.994, 6.075]]}}, "run_times": ["melt and quench on the learned potential PET-MAD-S 1.6, 2 runs (98 atoms): 3,080 to 6,019 s each on 4 vCPUs (AMD EPYC, Intel Xeon).", "r²SCAN+rVV10 relaxation in VASP, 6 runs (98 to 103 atoms): 172 to 508 s each on 16 vCPUs (AMD EPYC, Intel Xeon).", "r²SCAN response to a field in VASP, 4 runs (98 to 103 atoms): 371 to 885 s each on 16 vCPUs (AMD EPYC, Intel Xeon).", "r²SCAN+rVV10 force constants in VASP, 4 runs (98 to 103 atoms): 312 to 561 s each on 16 vCPUs (AMD EPYC, Intel Xeon).", "r²SCAN+rVV10 elastic constants in VASP, 5 runs (98 to 103 atoms): 598 to 781 s each on 16 vCPUs (AMD EPYC, Intel Xeon).", "HSE06 levels in VASP, 4 runs (98 to 103 atoms): 103 to 508 s each on 16 vCPUs (AMD EPYC, Intel Xeon).", "r²SCAN optical spectrum in VASP, 4 runs (98 to 103 atoms): 369 to 544 s each on 16 vCPUs (AMD EPYC, Intel Xeon).", "melt and quench on the learned potential PET-MAD-S 1.6 (with VASP's single points, to correct its pressure), 4 runs (98 to 103 atoms): 3,840 to 7,487 s each on 4 vCPUs (AMD EPYC, Intel Xeon).", "r²SCAN+rVV10 elastic constants in VASP, with no result: 821 s on 16 vCPUs (AMD EPYC)."]}